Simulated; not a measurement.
{"series": "Responses to fields and strains: ZrO2 with 1 Al on cation sites and 1 X on cation sites, in a cell of 32 formula units, stress-free", "what_changes": "the element X", "about": "These values are gathered from the members' own records, and the series may have further members that aren't given here. A pair of members is compared in the methods that have both. The methods disagree on it if two put it in opposite orders, each by more than any stated margin, and it's otherwise too close to tell if one is within that margin. Signs are counted likewise. A percentage is null where the mean size is within the margin. Agreement between methods doesn't show that they're right.", "quantities": [{"quantity": "the polar phase's mean static permittivity", "methods_and_checks": ["DFT, for one domain at 0 K, from structures that the learned potential PET-MAD proposed. Each functional has its own relaxations. Against measurements, the static permittivity of stress-free cells in r²SCAN+rVV10 had errors of −31 to +145% (8 values) in HfO2 and its alloys and −11 to +27% (6 values) in ZrO2 and its alloys."], "members": [{"member": "Ta", "r²SCAN+rVV10": 25.5, "r²SCAN": 26.6, "PBEsol": 26.8, "LDA": 24.9, "HSE06": 25.5}, {"member": "V", "r²SCAN+rVV10": 28.7, "r²SCAN": 29.5, "PBEsol": 30.5, "LDA": 28.3, "HSE06": 28.3}], "agreement": {"margin": 0.3, "all methods": {"on_each_member's_sign": {"agree": 2, "disagree": 0}, "on_each_pair's_order": {"agree": 1, "disagree": 0}}, "r²SCAN against r²SCAN+rVV10": {"on_each_member's_sign": {"agree": 2, "disagree": 0}, "on_each_pair's_order": {"agree": 1, "disagree": 0}, "mean_difference": 0.95, "mean_absolute_difference_as_percent_of_the_mean_size": 3.5, "mean_absolute_difference_in_changes_between_members_as_percent_of_their_mean_size": 9.4}, "PBEsol against r²SCAN+rVV10": {"on_each_member's_sign": {"agree": 2, "disagree": 0}, "on_each_pair's_order": {"agree": 1, "disagree": 0}, "mean_difference": 1.55, "mean_absolute_difference_as_percent_of_the_mean_size": 5.7, "mean_absolute_difference_in_changes_between_members_as_percent_of_their_mean_size": 15.6}, "LDA against r²SCAN+rVV10": {"on_each_member's_sign": {"agree": 2, "disagree": 0}, "on_each_pair's_order": {"agree": 1, "disagree": 0}, "mean_difference": -0.5, "mean_absolute_difference_as_percent_of_the_mean_size": 1.8, "mean_absolute_difference_in_changes_between_members_as_percent_of_their_mean_size": 6.3}, "HSE06 against r²SCAN+rVV10": {"on_each_member's_sign": {"agree": 2, "disagree": 0}, "on_each_pair's_order": {"agree": 1, "disagree": 0}, "mean_difference": -0.2, "mean_absolute_difference_as_percent_of_the_mean_size": 0.7, "mean_absolute_difference_in_changes_between_members_as_percent_of_their_mean_size": 12.5}}}, {"quantity": "the polar phase's e33, in C/m²", "methods_and_checks": ["DFT, for one domain at 0 K, from structures that the learned potential PET-MAD proposed. Each functional has its own relaxations. Signs are for an axis along the polarisation, as counted from the fluorite structure. This quantity wasn't checked against measurements in HfO2 or ZrO2."], "members": [{"member": "Ta", "r²SCAN+rVV10": -1.78, "r²SCAN": -1.64, "PBEsol": -1.66, "LDA": -1.85, "HSE06": -1.57}, {"member": "V", "r²SCAN+rVV10": -1.85, "r²SCAN": -1.74, "PBEsol": -1.72, "LDA": -1.88, "HSE06": -1.66}], "agreement": {"margin": 0.015, "all methods": {"on_each_member's_sign": {"agree": 2, "disagree": 0}, "on_each_pair's_order": {"agree": 1, "disagree": 0}}, "r²SCAN against r²SCAN+rVV10": {"on_each_member's_sign": {"agree": 2, "disagree": 0}, "on_each_pair's_order": {"agree": 1, "disagree": 0}, "mean_difference": 0.125, "mean_absolute_difference_as_percent_of_the_mean_size": 6.9, "mean_absolute_difference_in_changes_between_members_as_percent_of_their_mean_size": 42.9}, "PBEsol against r²SCAN+rVV10": {"on_each_member's_sign": {"agree": 2, "disagree": 0}, "on_each_pair's_order": {"agree": 1, "disagree": 0}, "mean_difference": 0.125, "mean_absolute_difference_as_percent_of_the_mean_size": 6.9, "mean_absolute_difference_in_changes_between_members_as_percent_of_their_mean_size": 14.3}, "LDA against r²SCAN+rVV10": {"on_each_member's_sign": {"agree": 2, "disagree": 0}, "on_each_pair's_order": {"agree": 1, "disagree": 0}, "mean_difference": -0.05, "mean_absolute_difference_as_percent_of_the_mean_size": 2.8, "mean_absolute_difference_in_changes_between_members_as_percent_of_their_mean_size": 57.1}, "HSE06 against r²SCAN+rVV10": {"on_each_member's_sign": {"agree": 2, "disagree": 0}, "on_each_pair's_order": {"agree": 1, "disagree": 0}, "mean_difference": 0.2, "mean_absolute_difference_as_percent_of_the_mean_size": 11.0, "mean_absolute_difference_in_changes_between_members_as_percent_of_their_mean_size": 28.6}}}, {"quantity": "the polar phase's d33 with its plane clamped, in pm/V", "methods_and_checks": ["DFT, for one domain at 0 K, from structures that the learned potential PET-MAD proposed. Each functional has its own relaxations. Signs are for an axis along the polarisation, as counted from the fluorite structure. This quantity wasn't checked against measurements in HfO2 or ZrO2."], "members": [{"member": "Ta", "r²SCAN+rVV10": -4.72, "r²SCAN": -4.31, "PBEsol": -4.55, "LDA": -4.94, "HSE06": -3.97}, {"member": "V", "r²SCAN+rVV10": -4.93, "r²SCAN": -4.61, "PBEsol": -4.74, "LDA": -5.04, "HSE06": -4.29}], "agreement": {"margin": 0.05, "all methods": {"on_each_member's_sign": {"agree": 2, "disagree": 0}, "on_each_pair's_order": {"agree": 1, "disagree": 0}}, "r²SCAN against r²SCAN+rVV10": {"on_each_member's_sign": {"agree": 2, "disagree": 0}, "on_each_pair's_order": {"agree": 1, "disagree": 0}, "mean_difference": 0.365, "mean_absolute_difference_as_percent_of_the_mean_size": 7.6, "mean_absolute_difference_in_changes_between_members_as_percent_of_their_mean_size": 42.9}, "PBEsol against r²SCAN+rVV10": {"on_each_member's_sign": {"agree": 2, "disagree": 0}, "on_each_pair's_order": {"agree": 1, "disagree": 0}, "mean_difference": 0.18, "mean_absolute_difference_as_percent_of_the_mean_size": 3.7, "mean_absolute_difference_in_changes_between_members_as_percent_of_their_mean_size": 9.5}, "LDA against r²SCAN+rVV10": {"on_each_member's_sign": {"agree": 2, "disagree": 0}, "on_each_pair's_order": {"agree": 1, "disagree": 0}, "mean_difference": -0.165, "mean_absolute_difference_as_percent_of_the_mean_size": 3.4, "mean_absolute_difference_in_changes_between_members_as_percent_of_their_mean_size": 52.4}, "HSE06 against r²SCAN+rVV10": {"on_each_member's_sign": {"agree": 2, "disagree": 0}, "on_each_pair's_order": {"agree": 1, "disagree": 0}, "mean_difference": 0.695, "mean_absolute_difference_as_percent_of_the_mean_size": 14.4, "mean_absolute_difference_in_changes_between_members_as_percent_of_their_mean_size": 52.4}}}, {"quantity": "the tetragonal phase's mean static permittivity", "methods_and_checks": ["DFT, for one domain at 0 K, from structures that the learned potential PET-MAD proposed. Each functional has its own relaxations. Against measurements, the static permittivity of stress-free cells in r²SCAN+rVV10 had errors of −31 to +145% (8 values) in HfO2 and its alloys and −11 to +27% (6 values) in ZrO2 and its alloys."], "members": [{"member": "Ta", "r²SCAN+rVV10": 53.9, "r²SCAN": 62.7, "PBEsol": 57.5, "LDA": 46.3, "HSE06": 56.3}, {"member": "V", "r²SCAN+rVV10": 44.2, "r²SCAN": 52.1, "PBEsol": 47.7, "LDA": 37.4, "HSE06": 47.8}], "agreement": {"margin": 0.5, "all methods": {"on_each_member's_sign": {"agree": 2, "disagree": 0}, "on_each_pair's_order": {"agree": 1, "disagree": 0}}, "r²SCAN against r²SCAN+rVV10": {"on_each_member's_sign": {"agree": 2, "disagree": 0}, "on_each_pair's_order": {"agree": 1, "disagree": 0}, "mean_difference": 8.35, "mean_absolute_difference_as_percent_of_the_mean_size": 17.0, "mean_absolute_difference_in_changes_between_members_as_percent_of_their_mean_size": 9.3}, "PBEsol against r²SCAN+rVV10": {"on_each_member's_sign": {"agree": 2, "disagree": 0}, "on_each_pair's_order": {"agree": 1, "disagree": 0}, "mean_difference": 3.55, "mean_absolute_difference_as_percent_of_the_mean_size": 7.2, "mean_absolute_difference_in_changes_between_members_as_percent_of_their_mean_size": 1.0}, "LDA against r²SCAN+rVV10": {"on_each_member's_sign": {"agree": 2, "disagree": 0}, "on_each_pair's_order": {"agree": 1, "disagree": 0}, "mean_difference": -7.2, "mean_absolute_difference_as_percent_of_the_mean_size": 14.7, "mean_absolute_difference_in_changes_between_members_as_percent_of_their_mean_size": 8.2}, "HSE06 against r²SCAN+rVV10": {"on_each_member's_sign": {"agree": 2, "disagree": 0}, "on_each_pair's_order": {"agree": 1, "disagree": 0}, "mean_difference": 3.0, "mean_absolute_difference_as_percent_of_the_mean_size": 6.1, "mean_absolute_difference_in_changes_between_members_as_percent_of_their_mean_size": 12.4}}}, {"quantity": "the monoclinic phase's mean static permittivity", "methods_and_checks": ["DFT, for one domain at 0 K, from structures that the learned potential PET-MAD proposed. Each functional has its own relaxations. Against measurements, the static permittivity of stress-free cells in r²SCAN+rVV10 had errors of −31 to +145% (8 values) in HfO2 and its alloys and −11 to +27% (6 values) in ZrO2 and its alloys."], "members": [{"member": "Ta", "r²SCAN+rVV10": 20.0, "r²SCAN": 20.3, "PBEsol": 20.8, "LDA": 19.7, "HSE06": 19.6}, {"member": "V", "r²SCAN+rVV10": 20.6, "r²SCAN": 20.9, "PBEsol": 21.6, "LDA": 23.1, "HSE06": 20.2}], "agreement": {"margin": 0.2, "all methods": {"on_each_member's_sign": {"agree": 2, "disagree": 0}, "on_each_pair's_order": {"agree": 1, "disagree": 0}}, "r²SCAN against r²SCAN+rVV10": {"on_each_member's_sign": {"agree": 2, "disagree": 0}, "on_each_pair's_order": {"agree": 1, "disagree": 0}, "mean_difference": 0.3, "mean_absolute_difference_as_percent_of_the_mean_size": 1.5, "mean_absolute_difference_in_changes_between_members_as_percent_of_their_mean_size": 0.0}, "PBEsol against r²SCAN+rVV10": {"on_each_member's_sign": {"agree": 2, "disagree": 0}, "on_each_pair's_order": {"agree": 1, "disagree": 0}, "mean_difference": 0.9, "mean_absolute_difference_as_percent_of_the_mean_size": 4.4, "mean_absolute_difference_in_changes_between_members_as_percent_of_their_mean_size": 33.3}, "LDA against r²SCAN+rVV10": {"on_each_member's_sign": {"agree": 2, "disagree": 0}, "on_each_pair's_order": {"agree": 1, "disagree": 0}, "mean_difference": 1.1, "mean_absolute_difference_as_percent_of_the_mean_size": 6.9, "mean_absolute_difference_in_changes_between_members_as_percent_of_their_mean_size": 466.7}, "HSE06 against r²SCAN+rVV10": {"on_each_member's_sign": {"agree": 2, "disagree": 0}, "on_each_pair's_order": {"agree": 1, "disagree": 0}, "mean_difference": -0.4, "mean_absolute_difference_as_percent_of_the_mean_size": 2.0, "mean_absolute_difference_in_changes_between_members_as_percent_of_their_mean_size": 0.0}}}]}